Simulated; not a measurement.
{"formula": "BaCo4InO7", "space_group": "P1", "property": "a calculation that gave no result", "of": {"calculation": "a slab", "settings": {"faces": 3, "most_electrons": 3000, "hybrid_electrons": 1200, "states": true, "thickness": 12, "hybrid": true}, "face": "(1 0 0)", "cut": "2 of 2"}, "method": {"name": "a slab, for the crystal as relaxed in r²SCAN+U (U = 2.3 eV on Co)", "program": "dft"}, "notes": ["The remaining notes are on the crystal's structure and ground state.", "In our tests on oxides, the gap in r²SCAN with a U missed measured ones by 0.5 eV on average, and was about as often too wide as too narrow.", "r²SCAN+U can choose the wrong magnetic order, or give one to a crystal that really has none.", "With a U, an order of the d orbitals can distort a crystal far more than it really does."], "caution": "Some of these results are doubtful; see the notes after them.", "structure": {"cell": {"a": 6.215, "b": 6.236, "c": 10.156, "alpha": 90.29, "beta": 90.16, "gamma": 119.88}, "sites": [["Ba", "1a", 0, 0, 0], ["Ba", "1a", 0.3281, 0.6735, 0.5052], ["Co", "1a", 0.0117, 0.498, 0.8145], ["Co", "1a", 0.3216, 0.1593, 0.3152], ["Co", "1a", 0.4831, 0.9994, 0.8149], ["Co", "1a", 0.5051, 0.5236, 0.8196], ["Co", "1a", 0.6574, 0.3375, 0.5647], ["Co", "1a", 0.6698, 0.3347, 0.0654], ["Co", "1a", 0.8175, 0.6835, 0.3151], ["Co", "1a", 0.8534, 0.1817, 0.3157], ["In", "1a", 0.3238, 0.6789, 0.1246], ["In", "1a", 0.9985, 0.9971, 0.6232], ["O", "1a", 0.0056, 0.4437, 0.0039], ["O", "1a", 0.1391, 0.8365, 0.2319], ["O", "1a", 0.154, 0.8232, 0.7419], ["O", "1a", 0.1833, 0.3711, 0.2665], ["O", "1a", 0.1983, 0.3478, 0.7405], ["O", "1a", 0.3219, 0.1103, 0.5026], ["O", "1a", 0.4469, 0.0005, 0.0033], ["O", "1a", 0.541, 0.5504, 0.0022], ["O", "1a", 0.6609, 0.8676, 0.2483], ["O", "1a", 0.664, 0.3473, 0.7592], ["O", "1a", 0.6709, 0.3354, 0.2595], ["O", "1a", 0.6879, 0.8545, 0.7612], ["O", "1a", 0.7731, 0.6719, 0.5034], ["O", "1a", 0.8685, 0.2032, 0.5024]], "relaxed_in": "r²SCAN+U (U = 2.3 eV on Co)", "starting_structure": "a calculated one from the Materials Project"}, "ground_state": {"method": "r²SCAN+U", "program": "dft", "energy_above_hull_meV_per_atom": 17, "magnetic_order": "ferrimagnetic"}, "notes_on_the_results": {"notes": ["Those differ slightly, which adds to the error of any difference between the runs, and can by itself fail a check.", "The slab of (1 0 0) gave no values. A run needed more time or memory than it was given.", "The remaining notes are on the crystal's structure and ground state.", "The crystal's relaxation moved far from the starting structure.", "The crystal's relaxation began in space group P6_3mc with 26 atoms in the primitive cell, and didn't keep that symmetry.", "Its opposed Co moments are equal, as in an antiferromagnet, and it counts as ferrimagnetic only because no symmetry relates their sites."]}, "run_times": {"this_calculation": ["The learned potential PET-OMat, first guess at the structure, which DFT may not use (26 atoms): 16 s on 4 vCPUs (AMD EPYC).", "The learned potential PET-OMat, screening and relaxations of candidate slabs, 4 runs: from 87 s (at most 96 atoms, 1 face) to 8.5 min (at most 96 atoms, 12 faces) on 16 vCPUs, summing to 16 min.", "r²SCAN+U single point, with its SCF unconverged, 9 runs (78 atoms, spin-polarised, cell with vacuum): from 59 min (15 k-points) to 3.2 h (25 k-points) on 16 vCPUs (AMD EPYC), summing to 19 h.", "r²SCAN+U single point, out of memory, 5 runs (78 atoms, spin-polarised, cell with vacuum): from 6 s (15 k-points) to 14 s (25 k-points) on 32 vCPUs (AMD EPYC), summing to 45 s.", "r²SCAN+U single point (78 atoms, 25 k-points, spin-polarised, cell with vacuum): 3.3 h on 16 vCPUs (AMD EPYC).", "r²SCAN+U single point, 11 runs (spin-polarised): from 39 s (52 atoms, 6 k-points, cell with vacuum) to 71 min (78 atoms, 54 k-points, cell with vacuum) on 16 vCPUs (AMD EPYC), summing to 2.1 h.", "r²SCAN+U single point, 2 runs (78 atoms, spin-polarised, cell with vacuum): 22 min (54 k-points) and 56 min (81 k-points) on 32 vCPUs.", "r²SCAN+U relaxation in a fixed cell, 3 runs (spin-polarised): from 2.8 min (26 atoms, 105 k-points, 7 steps) to 12 min (52 atoms, 12 k-points, cell with vacuum, 9 steps) on 16 vCPUs (AMD EPYC), summing to 24 min.", "r²SCAN+U single point with band energies, 3 runs (spin-polarised): from 15 s (26 atoms, 24 k-points, bands at 1 k-point) to 3.9 min (78 atoms, 15 k-points, bands at 17 k-points, cell with vacuum) on 16 vCPUs (AMD EPYC), summing to 4.8 min.", "HSE06 single point with band energies (26 atoms, 24 k-points, bands at 4 k-points, spin-polarised): 2.5 min on 16 vCPUs (AMD EPYC).", "HSE06 single point, with its SCF unconverged (52 atoms, 6 k-points, spin-polarised, cell with vacuum): 12 min on 16 vCPUs (AMD EPYC).", "HSE06 single point, unfinished (52 atoms, 6 k-points, spin-polarised, cell with vacuum): 20 h on 16 vCPUs (AMD EPYC).", "r²SCAN+U relaxation in a fixed cell, with its SCF unconverged (52 atoms, 12 k-points, spin-polarised, cell with vacuum): 22 min on 16 vCPUs (AMD EPYC).", "r²SCAN+U relaxation in a fixed cell (52 atoms, 12 k-points, spin-polarised, cell with vacuum, 8 steps): 88 min on 32 vCPUs (AMD EPYC).", "Together these used 813 vCPU-hours."]}}